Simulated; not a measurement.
{"formula": "K3LuSi3O9", "space_group": "Pmn2_1", "property": "relaxed structure and formation energy", "method": {"name": "r²SCAN", "program": "dft", "known_error": "On oxides and halides in our tests, it missed measured formation enthalpies by 0.07 eV per atom and volumes by 1% on average. Its competing phases and elements may have used any of our builds. Put on one zero, their energies agreed within 0.13 meV per atom in nine of ten, but about one magnetic run in fifty ended in another state."}, "notes": ["The hull is built from a list of measured and predicted phases of these elements, in the same method. Most of those were relaxed by a learned potential and then loosely by DFT, which in a few left the potential's cell as it was.", "A label such as K1 counts that element's sites, in the structure's order.", "The formation energy is relative to bcc K, hcp Lu (ferromagnetic in r²SCAN, unlike the real metal; the moments lower that metal by about 25 meV per Lu atom), diamond Si and O₂ molecules.", "Our list of phases has no other structure of this formula, so none was compared.", "The gap in r²SCAN is typically 20 to 30% too narrow, by our tests."], "caution": "Some of these results are doubtful; see the notes after them.", "values": {"formation_energy_eV_per_atom": -2.95, "energy_above_hull_meV_per_atom": 2, "cohesive_energy_eV_per_atom": 5.85, "band_gap_eV": 4.47, "gap_is_direct": false, "least_direct_gap_eV": 4.52, "density_g_per_cm3": 3.4, "volume_Å3_per_atom": 15.87, "magnetic_order": "none", "dimensions_of_bonding": 3, "is_polar": true, "nearest_neighbours_Å": {"Si–O": 1.6, "Lu–O": 2.15, "K–O": 2.63}, "neighbours": {"K1": "6 O at 2.67 to 2.97 Å", "K2": "6 O (2 at 2.72, 2 at 2.82 and 2 at 2.84 Å)", "K3": "8 O at 2.76 to 3.26 Å and 1 K at 3.23 Å", "K4": "10 O at 2.93 to 3.41 Å, 1 K at 3.23 Å and 2 Si at 3.42 Å [2 more O at 3.61 Å]", "K5": "9 O at 2.63 to 3.33 Å and 3 Si (1 at 3.27, 1 at 3.31 and 1 at 3.32 Å)", "Lu": "6 O at 2.15 to 2.24 Å [LuO₆ octahedron, angles 83 to 98°]", "Si1, Si2 and Si3": "4 O at 1.60 to 1.68 Å [SiO₄ tetrahedron, angles 100 to 116°]", "O1": "2 Si at 1.63 Å (153° apart) and 3 K (1 at 2.80, 1 at 2.93 and 1 at 3.41 Å)", "O2": "2 Si at 1.68 Å (130° apart) and 3 K (1 at 2.76, 1 at 2.81 and 1 at 2.97 Å)", "O3, O6 and O9": "1 Si at 1.60 to 1.61 Å, 1 Lu at 2.22 to 2.24 Å and 3 K at 2.72 to 3.06 Å", "O4 and O5": "1 Si at 1.60 Å, 1 Lu at 2.15 to 2.22 Å and 3 K (2 at 2.67 to 2.92 and 1 at 3.20 to 3.34 Å)", "O7 and O8": "2 Si at 1.66 Å (128 to 130° apart) and 2 K at 3.07 to 3.33 Å", "O10": "1 Si at 1.60 Å, 1 Lu at 2.20 Å and 2 K at 2.63 and 3.17 Å"}, "shortest_distances_of_other_pairs_Å": {"Si–Si": 2.99, "Lu–Si": 3.36, "K–Lu": 3.52}, "lowest_mixture_of_other_formulas": [{"formula": "K3LuSi2O7", "space_group": "P6_3/mmc", "share_of_atoms": 0.65, "formation_energy_eV_per_atom": -2.935, "structure_is_from": "the Materials Project"}, {"formula": "K2Si4O9", "space_group": "P6_3/m", "share_of_atoms": 0.281, "formation_energy_eV_per_atom": -2.862, "structure_is_from": "the Materials Project"}, {"formula": "Lu2Si2O7", "space_group": "C2/m", "share_of_atoms": 0.069, "formation_energy_eV_per_atom": -3.485, "structure_is_from": "the Materials Project"}], "energy_above_that_mixture_meV_per_atom": 2}, "measured": ["The calculation began from the structure of COD 1539721 (Filipenko et al., Kristallografiya 33, 1122, 1988).", "Measured: volume 16.55 Å³/atom (diffraction)."], "structure": {"cell": {"a": 13.76, "b": 5.778, "c": 12.78}, "sites": [["K", "2a", 0, 0.1629, -0.0444], ["K", "2a", 0, 0.175, 0.2113], ["K", "2a", 0, 0.7452, 0.7491], ["K", "2a", 0, 0.8414, 0.5], ["K", "4b", 0.214, 0.6573, 0.2734], ["Lu", "4b", 0.2375, 0.1607, 0.1099], ["Si", "4b", 0.1105, 0.664, 0.0181], ["Si", "4b", 0.1155, 0.3267, 0.5896], ["Si", "4b", 0.2168, 0.1609, 0.3966], ["O", "2a", 0, 0.3872, 0.6012], ["O", "2a", 0, 0.6763, -0.0371], ["O", "4b", 0.1252, 0.8819, 0.0942], ["O", "4b", 0.122, 0.4145, 0.0714], ["O", "4b", 0.1666, 0.5512, 0.6376], ["O", "4b", 0.1407, 0.0851, 0.6456], ["O", "4b", 0.1318, 0.3079, 0.4612], ["O", "4b", 0.1802, 0.6934, 0.913], ["O", "4b", 0.1884, 0.1664, 0.2753], ["O", "4b", 0.2231, 0.9059, 0.4458]], "relaxed_in": "r²SCAN", "before_relaxation": {"source": "a measured one from the Crystallography Open Database", "space_group": "Pmn2_1", "cell": {"a": 14.011, "b": 5.853, "c": 12.919}, "sites": [["K", "2a", 0, 0.144, 0], ["K", "2a", 0, 0.3102, 0.2779], ["K", "2a", 0, 0.6487, 0.7916], ["K", "2a", 0, 0.8557, 0.5088], ["K", "4b", 0.2349, 0.6574, 0.295], ["Lu", "4b", 0.243, 0.149, 0.1262], ["Si", "4b", 0.1115, 0.6513, 0.0483], ["Si", "4b", 0.115, 0.3513, 0.5853], ["Si", "4b", 0.2331, 0.1719, 0.4109], ["O", "2a", 0, 0.3522, 0.5732], ["O", "2a", 0, 0.6622, 0.0073], ["O", "4b", 0.1296, 0.8686, 0.122], ["O", "4b", 0.1306, 0.4119, 0.0998], ["O", "4b", 0.1433, 0.5883, 0.6352], ["O", "4b", 0.1471, 0.1327, 0.6527], ["O", "4b", 0.1475, 0.3274, 0.4629], ["O", "4b", 0.1676, 0.6862, 0.9369], ["O", "4b", 0.2135, 0.175, 0.2904], ["O", "4b", 0.2365, 0.92, 0.461]]}}, "notes_on_the_results": {"notes": ["DFT reaches this structure both by itself and after a learned potential has taken the relaxation's first steps. No distortion of lower symmetry was looked for, except any that an order of spins or orbitals brings, so the crystal may be unstable against one.", "The crystal's relaxation moved far from the starting structure.", "Through its 6 O, Lu shares corners with 6 Si. Through its 4 O, each Si shares corners with 2 Lu and 2 Si (Si–O–Si 128 to 153°). That count leaves out K.", "No moments survive from a start with parallel spins.", "The band gap is indirect, from the zone-boundary point k = (0, 0.5, 0) to Γ. The least direct gap lies at Γ. Here k is in the reciprocal axes of the conventional cell."]}, "run_times": {"relaxation_and_ground_state": ["The learned potential PET-MAD, first guess at the structure, which DFT may not use (64 atoms): 27 s on 4 vCPUs (AMD EPYC).", "r²SCAN single point, 3 runs (64 atoms): from 28 s (8 k-points, spin-polarised) to 33 s (40 k-points) on 16 vCPUs, summing to 89 s.", "r²SCAN relaxation, 2 runs (64 atoms, 8 steps): 33 s (6 k-points) and 41 s (8 k-points) on 16 vCPUs (AMD EPYC).", "r²SCAN single point with band energies, 2 runs (64 atoms, 8 k-points): 24 s (bands at 10 k-points) and 76 s (bands at 57 k-points) on 16 vCPUs.", "Together these used 72 vCPU-minutes."]}}